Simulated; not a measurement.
{"formula": "Rh5Zn6Ga", "space_group": "Immm", "property": "electric field gradients and quadrupole couplings", "method": {"name": "r²SCAN", "program": "dft", "known_error": "In our tests on 74 crystals, 83 quadrupole couplings of various elements lay typically 10% from the measured ones, and within 25% four times in five, though small ones can be far off."}, "notes": ["The gradients are for atoms at rest. Vzz is the tensor's principal value of largest size. A coupling is the size of eQVzz/h, for the isotope's tabulated quadrupole moment Q (Stone, IAEA, INDC(NDS)-0833, 2021). A site's number counts its element's sites in the structure's order."], "structure": {"cell": {"a": 4.151, "b": 6.3, "c": 12.401}, "sites": [["Rh", "2a", 0, 0, 0], ["Rh", "4i", 0, 0, 0.3534], ["Rh", "4j", 0.5, 0, 0.1717], ["Zn", "4h", 0, 0.2774, 0.5], ["Zn", "8l", 0, 0.2362, 0.1735], ["Ga", "2d", 0.5, 0, 0.5]], "relaxed_in": "r²SCAN", "starting_structure": "a calculated one from the Alexandria database"}, "values": {"sites": {"Rh1": {"Vzz_1e21_V_per_m2": 7.53, "asymmetry": 0.2}, "Rh2": {"Vzz_1e21_V_per_m2": 0.55, "asymmetry": 0.76}, "Rh3": {"Vzz_1e21_V_per_m2": 3.11, "asymmetry": 0.66}, "Zn1": {"Vzz_1e21_V_per_m2": 3.08, "asymmetry": 0.29, "isotope": "67Zn", "quadrupole_coupling_size_MHz": 9.08, "highest_NQR_line_MHz": 2.68}, "Zn2": {"Vzz_1e21_V_per_m2": 2.61, "asymmetry": 0.11, "isotope": "67Zn", "quadrupole_coupling_size_MHz": 7.69, "highest_NQR_line_MHz": 2.3}, "Ga": {"Vzz_1e21_V_per_m2": 7.85, "asymmetry": 0.44, "Vzz_axis": "along b", "isotope": "69Ga", "quadrupole_coupling_size_MHz": 32.5, "highest_NQR_line_MHz": 16.7}}}, "ground_state": {"method": "r²SCAN", "program": "dft", "energy_above_hull_meV_per_atom": 73, "magnetic_order": "none"}, "notes_on_the_results": {"notes": ["By Löwdin's projections, Ga's p orbital along the axis of Vzz holds 0.88 electrons, and the two across it 1.00 each on average. These counts move charge from anions to cations, so they compare only between sites with like neighbours, and to about 0.03 electron. In our tests an imbalance of under 0.2 electron followed the gradient poorly.", "At Rh1, Rh2, Rh3, Zn1 and Zn2, a coarser mesh of k-points may change the gradient by up to a quarter, or by 0.04 × 10²¹ V/m² where it is small."]}, "run_times": {"this_property": ["r²SCAN single point with electric field gradients (12 atoms, 1,125 k-points): 17 s on 16 vCPUs (AMD EPYC).", "r²SCAN single point with electric field gradients (12 atoms, 540 k-points): 31 s on 4 vCPUs (AMD EPYC).", "r²SCAN single point (12 atoms, 540 k-points): 77 s on 4 vCPUs (Intel Xeon).", "Together these used 12 vCPU-minutes."]}}